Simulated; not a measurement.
{"formula": "RhPdPt2", "space_group": "R-3m", "property": "magnetic ground state among collinear orders", "method": {"name": "r²SCAN", "program": "dft", "known_error": "On metals with no moment on V to Ni or in an f shell in our tests, it told rightly whether a magnet has a net moment or is an antiferromagnet in 4 of 7, gave moments to 7 of 18 that have no magnetic order, and made weak magnets' moments several times too large. Its competing phases and elements may have used any of our builds. Put on one zero, their energies agreed within 0.13 meV per atom in nine of ten, but about one magnetic run in fifty ended in another state."}, "notes": ["The moments are spins alone, and a site's is that within a sphere whose radius is about 0.4 of its atom's shortest bond.", "The values with spin–orbit coupling rest on a further run, with no atom moved and the spins started along c. All the others leave it out.", "The polarisation is averaged over about 0.1 eV.", "The magnetic orders were compared without spin–orbit coupling, which is strong on Rh, and can change which is lowest.", "r²SCAN can give a metal moments that are too large, or that the real one lacks, and can choose the wrong order."], "caution": "Some of these results are doubtful; see the notes after them.", "values": {"magnetic_order": "ferromagnetic", "kind_of_order_is_decided_in_this_method": true, "net_moment_μB_per_formula_unit": 2.28, "magnetisation_T": 0.45, "site_moments_μB": {"Rh": 1.12, "Pd": 0.36, "Pt": 0.43}, "spin_polarisation_at_fermi_level_percent": 3, "with_spin_orbit": {"sizes_of_spin_moments_μB": {"Rh": 0.88, "Pd": 0.28, "Pt": 0.33}, "net_spin_moment_μB_per_formula_unit": 1.77}, "without_it_on_the_same_k_points": {"sizes_of_spin_moments_μB": {"Rh": 1.06, "Pd": 0.35, "Pt": 0.42}, "net_spin_moment_μB_per_formula_unit": 2.18}, "list_of_orders": [{"order": "parallel spins", "energy_meV_per_magnetic_atom": 0}, {"order": "spins opposed in none of the Rh–Rh pairs at 2.76 Å and all of the Pt–Pt pairs at 4.87 Å", "energy_meV_per_magnetic_atom": 5.7}, {"order": "spins opposed in 1/3 of the Rh–Rh pairs at 2.76 Å (0.2 μB on Rh and no moment on Pt)", "energy_meV_per_magnetic_atom": 50}]}, "structure": {"cell": {"a": 2.757, "c": 27.186}, "sites": [["Rh", "3a", 0, 0, 0], ["Pd", "3b", 0, 0, 0.5], ["Pt", "6c", 0, 0, 0.2515]], "relaxed_in": "r²SCAN", "starting_structure": "a calculated one from the Alexandria database"}, "ground_state": {"method": "r²SCAN", "program": "dft", "energy_above_hull_meV_per_atom": 6}, "notes_on_the_results": {"notes": ["By their coarse meshes of k-points, the list's energies can be several meV off.", "This is the lowest state found from 12 collinear starts. The list's distances and energies, per Rh, are from rougher runs with fewer k-points, on the structure relaxed from parallel spins. With the two compared states relaxed and with the full k-points, the best other state lies 5.7 meV per Rh higher. The list leaves out the state without moments, which lies at +58."]}}